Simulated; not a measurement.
{"formula": "SrMgIn", "space_group": "Pnma", "property": "plasma frequency and Fermi velocity", "method": {"name": "r²SCAN", "program": "The DFT code and BoltzTraP2 26.3.1", "known_error": "In our tests on 28 metals, its plasma frequencies missed the measured ones by 13% in the median and were mostly too high, most of all in the magnets Fe and FeSn, at 1.7 and 2.6 times the measured."}, "notes": ["BoltzTraP2 interpolated the bands from 1736 irreducible k-points. The sums over the Fermi surface are at 300 K, without spin–orbit coupling. The plasma frequency is Drude's, unscreened. All electrons are taken to have one mean free path λ, which isn't calculated. Correlations that make electrons heavier are left out."], "caution": "The crystal's structure or ground state is in some doubt; see the notes after the results.", "values": {"plasma_frequency_eV": 2.95, "rms_fermi_velocity_1e5_m_per_s": 3.7, "resistivity_times_mean_free_path_1e-16_ohm_m2": 22.9, "lowest_plasma_frequency_eV": 2.41, "highest_plasma_frequency_eV": 3.63, "resistivity_times_mean_free_path_along_best_axis_1e-16_ohm_m2": 16.0, "resistivity_times_mean_free_path_along_worst_axis_1e-16_ohm_m2": 31.2}, "structure": {"cell": {"a": 8.219, "b": 5.025, "c": 8.867}, "sites": [["Sr", "4c", 0.0055, 0.25, 0.1946], ["Mg", "4c", 0.1645, 0.25, 0.5725], ["In", "4c", 0.292, 0.25, 0.8978]], "relaxed_in": "r²SCAN", "starting_structure": "a calculated one from the Open Quantum Materials Database"}, "ground_state": {"method": "r²SCAN", "program": "dft", "energy_above_hull_meV_per_atom": 9, "magnetic_order": "none"}, "notes_on_the_results": {"notes": ["The plasma frequency is 3.63 eV along b, 2.66 along c and 2.41 along a, with a root mean square of 2.95. On their own k-mesh, these sums have 0.74 states per eV and atom at the Fermi level.", "The resistivity times λ is 16.0 × 10⁻¹⁶ Ω m² along b, 27.1 along c and 31.2 along a, with a harmonic mean of 22.9.", "The remaining notes are on the crystal's structure and ground state.", "The crystal lies 9 meV per atom above another structure of this formula, one built by analogy with a form of SrMgPt, in space group P4/nmm."]}, "run_times": {"this_property": ["r²SCAN single point with band energies, 9 runs (12 atoms, 128 k-points): from 7 s (bands at 52 k-points) to 79 s (bands at 1,736 k-points) on 16 vCPUs, summing to 3.7 min.", "BoltzTraP2, band interpolation and Boltzmann transport, 5 runs (12 atoms, 7 bands): from 2 s (117 irreducible k-points) to 16 s (1,736 irreducible k-points) on 4 vCPUs (AMD EPYC), summing to 28 s.", "Together these used 61 vCPU-minutes."]}}